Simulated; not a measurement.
{"material": "amorphous Hf₀.₉La₀.₁O₁.₉₅ on GaN", "family": "amorphous insulators on GaN and silicon carbide", "design": {"channel": "GaN", "host": "Hf", "guest": "La", "share": 0.1, "nitrogen": 0}, "what": "one periodic stack of amorphous Hf₀.₉La₀.₁O₁.₉₅ and GaN(0001), with two interfaces", "formula": "Ga120Hf32La4H18N120O79", "method": "Quenched from the melt with the learned potential PET-MAD, and partly relaxed in r²SCAN with the channel's inner planes held. The barriers use this stack's line-up, HSE06 edges for the channel, and dielectric-dependent PBE0 edges for the vibrating glass. The channel is two mirrored halves, whose backs are capped with hydrogen and face each other across a gap.", "check_against_measurements": {"summary": "Barriers for holes were compared with 18 photoemission values from three groups, mostly of simple oxides on GaN. A change of insulator within one group's values was 0.63 eV off, against 1.03 eV for predicting no change, but among the metal oxides alone it was hardly better than predicting no change. Barriers for electrons failed the same check (1.6 eV off, no better than no change), and oxynitrides, the interface's own dipole and the other properties are unchecked.", "properties": {"barrier for holes": {"bar": "missed, with an error in a change of 0.63 eV, where 0.5 was allowed and predicting no change gives 1.03", "least_change_taken_as_resolved": "0.65 eV"}}, "failed": {"barrier for electrons": "an error in a change of 1.63 eV, against a bar of 0.50 and 1.60 for predicting no change"}}, "known_limit": "Against 12 measured cases on GaN and SiC, ten of this method's conduction edges were within about 0.8 eV, as often high as low. MgO's was about 3 eV too low, and that of an oxide of Al and Ti 1.5 eV too high. So a change in the barrier for electrons between insulators was no better than predicting none.", "caveats": ["By our own rule, a cell is partly crystallised if its cations' strongest Bragg peak is over half a perfect crystal's. Glassy ones have 0.15 to 0.4 of it, and some lie between.", "The hybrid's gaps of these glasses can miss those of real films by about 2 eV either way. Silica's is 9.9 eV against a measured 8.9 (Afanas'ev and Stesmans, 2000), and MgO's barriers on GaN are 2.3 eV for holes and 0.1 for electrons, against a measured 1.2 and 2.8 (Supardan and colleagues, 2019)."], "against_photoemission": "This very pair wasn't compared. In the check's HfO₂ on GaN, the barrier for holes is 0.31 eV above the median of 2 series of measurements (whose values span 1.3 eV). This design may miss by another amount.", "quench_ps": 13.8, "partly_crystallised": false, "strongest_bragg_peak_of_the_cations": 0.354, "barriers_ev": {"electrons": 1.242, "holes": 1.682}, "r2scan_gap_at_one_k_point_ev": 2.432, "largest_force_left_ev_angstrom": 0.116, "structure_from_learned_potential": {"lattice_angstrom": [[9.567, 5.524, 0.0], [-9.567, 5.524, 0.0], [0.0, 0.0, 44.999]], "sites_fractional": [["Ga", 0.9977, 0.4969, 0.6235], ["Ga", 0.1647, 0.8302, 0.6238], ["Ga", 0.001, 0.0028, 0.6221], ["Ga", 0.1755, 0.3336, 0.6241], ["Ga", 0.3272, 0.6616, 0.6231], ["Ga", 0.3301, 0.1605, 0.6237], ["Ga", 0.5012, 0.5076, 0.6249], ["Ga", 0.6719, 0.8349, 0.6215], ["Ga", 0.4996, 0.9976, 0.6241], ["Ga", 0.6643, 0.3301, 0.625], ["Ga", 0.8328, 0.6635, 0.6226], ["Ga", 0.8303, 0.165, 0.6221], ["N", 0.1624, 0.6642, 0.6087], ["N", 0.333, 0.9956, 0.6094], ["N", 0.1688, 0.1653, 0.6084], ["N", 0.3346, 0.501, 0.6086], ["N", 0.4996, 0.8308, 0.6104], ["N", 0.4982, 0.3341, 0.6115], ["N", 0.6687, 0.6664, 0.6085], ["N", 0.8342, 0.0022, 0.6077], ["N", 0.6626, 0.1649, 0.6091], ["N", 0.8299, 0.4957, 0.6094], ["N", 0.9997, 0.8323, 0.6095], ["N", 0.0031, 0.3318, 0.6104], ["Ga", 0.1661, 0.6664, 0.5658], ["Ga", 0.3333, 0.9993, 0.566], ["Ga", 0.1673, 0.1668, 0.5656], ["Ga", 0.3337, 0.5, 0.5658], ["Ga", 0.4997, 0.833, 0.5662], ["Ga", 0.4999, 0.3337, 0.567], ["Ga", 0.6666, 0.6659, 0.5655], ["Ga", 0.8336, 0.0004, 0.565], ["Ga", 0.6657, 0.1665, 0.5658], ["Ga", 0.8327, 0.499, 0.566], ["Ga", 0.0003, 0.8332, 0.5659], ["Ga", 0.0012, 0.3334, 0.5664], ["N", 0.0, 0.5, 0.5516], ["N", 0.1667, 0.8333, 0.5516], ["N", 0.0, 0.0, 0.5516], ["N", 0.1667, 0.3333, 0.5516], ["N", 0.3333, 0.6667, 0.5516], ["N", 0.3333, 0.1667, 0.5516], ["N", 0.5, 0.5, 0.5516], ["N", 0.6667, 0.8333, 0.5516], ["N", 0.5, 0.0, 0.5516], ["N", 0.6667, 0.3333, 0.5516], ["N", 0.8333, 0.6667, 0.5516], ["N", 0.8333, 0.1667, 0.5516], ["Ga", 0.0, 0.5, 0.5081], ["Ga", 0.1667, 0.8333, 0.5081], ["Ga", 0.0, 0.0, 0.5081], ["Ga", 0.1667, 0.3333, 0.5081], ["Ga", 0.3333, 0.6667, 0.5081], ["Ga", 0.3333, 0.1667, 0.5081], ["Ga", 0.5, 0.5, 0.5081], ["Ga", 0.6667, 0.8333, 0.5081], ["Ga", 0.5, 0.0, 0.5081], ["Ga", 0.6667, 0.3333, 0.5081], ["Ga", 0.8333, 0.6667, 0.5081], ["Ga", 0.8333, 0.1667, 0.5081], ["N", 0.1667, 0.6667, 0.4939], ["N", 0.3333, 1.0, 0.4939], ["N", 0.1667, 0.1667, 0.4939], ["N", 0.3333, 0.5, 0.4939], ["N", 0.5, 0.8333, 0.4939], ["N", 0.5, 0.3333, 0.4939], ["N", 0.6667, 0.6667, 0.4939], ["N", 0.8333, 1.0, 0.4939], ["N", 0.6667, 0.1667, 0.4939], ["N", 0.8333, 0.5, 0.4939], ["N", 0.0, 0.8333, 0.4939], ["N", 1.0, 0.3333, 0.4939], ["Ga", 0.1667, 0.6667, 0.4504], ["Ga", 0.3333, 1.0, 0.4504], ["Ga", 0.1667, 0.1667, 0.4504], ["Ga", 0.3333, 0.5, 0.4504], ["Ga", 0.5, 0.8333, 0.4504], ["Ga", 0.5, 0.3333, 0.4504], ["Ga", 0.6667, 0.6667, 0.4504], ["Ga", 0.8333, 1.0, 0.4504], ["Ga", 0.6667, 0.1667, 0.4504], ["Ga", 0.8333, 0.5, 0.4504], ["Ga", 0.0, 0.8333, 0.4504], ["Ga", 1.0, 0.3333, 0.4504], ["N", 0.0, 0.5, 0.4361], ["N", 0.1667, 0.8333, 0.4361], ["N", 0.0, 0.0, 0.4361], ["N", 0.1667, 0.3333, 0.4361], ["N", 0.3333, 0.6667, 0.4361], ["N", 0.3333, 0.1667, 0.4361], ["N", 0.5, 0.5, 0.4361], ["N", 0.6667, 0.8333, 0.4361], ["N", 0.5, 0.0, 0.4361], ["N", 0.6667, 0.3333, 0.4361], ["N", 0.8333, 0.6667, 0.4361], ["N", 0.8333, 0.1667, 0.4361], ["Ga", 0.0, 0.5, 0.3926], ["Ga", 0.1667, 0.8333, 0.3926], ["Ga", 0.0, 0.0, 0.3926], ["Ga", 0.1667, 0.3333, 0.3926], ["Ga", 0.3333, 0.6667, 0.3926], ["Ga", 0.3333, 0.1667, 0.3926], ["Ga", 0.5, 0.5, 0.3926], ["Ga", 0.6667, 0.8333, 0.3926], ["Ga", 0.5, 0.0, 0.3926], ["Ga", 0.6667, 0.3333, 0.3926], ["Ga", 0.8333, 0.6667, 0.3926], ["Ga", 0.8333, 0.1667, 0.3926], ["N", 0.1667, 0.6667, 0.3784], ["N", 0.3333, 1.0, 0.3784], ["N", 0.1667, 0.1667, 0.3784], ["N", 0.3333, 0.5, 0.3784], ["N", 0.5, 0.8333, 0.3784], ["N", 0.5, 0.3333, 0.3784], ["N", 0.6667, 0.6667, 0.3784], ["N", 0.8333, 1.0, 0.3784], ["N", 0.6667, 0.1667, 0.3784], ["N", 0.8333, 0.5, 0.3784], ["N", 0.0, 0.8333, 0.3784], ["N", 1.0, 0.3333, 0.3784], ["H", 0.3333, 1.0, 0.3558], ["H", 0.1667, 0.1667, 0.3558], ["H", 0.3333, 0.5, 0.3558], ["H", 0.5, 0.8333, 0.3558], ["H", 0.6667, 0.6667, 0.3558], ["H", 0.6667, 0.1667, 0.3558], ["H", 0.8333, 0.5, 0.3558], ["H", 0.0, 0.8333, 0.3558], ["H", 1.0, 0.3333, 0.3558], ["Ga", 0.9981, 0.5, 0.0001], ["Ga", 0.1653, 0.8346, 0.9997], ["Ga", 0.0017, 0.003, 0.0014], ["Ga", 0.1694, 0.3409, 0.0004], ["Ga", 0.3301, 0.6721, 0.0013], ["Ga", 0.3367, 0.1701, 0.9999], ["Ga", 0.5027, 0.5054, 0.0005], ["Ga", 0.6726, 0.8421, 0.9974], ["Ga", 0.5018, 0.0013, 0.001], ["Ga", 0.6667, 0.3364, 0.0011], ["Ga", 0.8344, 0.6714, 0.9992], ["Ga", 0.8336, 0.1699, 0.9996], ["N", 0.1631, 0.6686, 0.0151], ["N", 0.3318, 0.0007, 0.0139], ["N", 0.1697, 0.1708, 0.014], ["N", 0.3363, 0.5071, 0.0143], ["N", 0.5031, 0.835, 0.0139], ["N", 0.4997, 0.3368, 0.0147], ["N", 0.6703, 0.6747, 0.0137], ["N", 0.8358, 0.0039, 0.0141], ["N", 0.6679, 0.1708, 0.0148], ["N", 0.8329, 0.504, 0.0138], ["N", 0.9998, 0.8351, 0.0143], ["N", 0.0002, 0.3353, 0.0142], ["Ga", 0.1661, 0.6669, 0.0579], ["Ga", 0.3329, 1.0, 0.0574], ["Ga", 0.1674, 0.1673, 0.0575], ["Ga", 0.334, 0.501, 0.0577], ["Ga", 0.5012, 0.8335, 0.0574], ["Ga", 0.4999, 0.3337, 0.0578], ["Ga", 0.6677, 0.6686, 0.0571], ["Ga", 0.8331, 0.0001, 0.0574], ["Ga", 0.6673, 0.1674, 0.0578], ["Ga", 0.8335, 0.5009, 0.0575], ["Ga", 0.9999, 0.8331, 0.0576], ["Ga", 0.9999, 0.3333, 0.0575], ["N", 0.0, 0.5, 0.0719], ["N", 0.1667, 0.8333, 0.0719], ["N", 0.0, 0.0, 0.0719], ["N", 0.1667, 0.3333, 0.0719], ["N", 0.3333, 0.6667, 0.0719], ["N", 0.3333, 0.1667, 0.0719], ["N", 0.5, 0.5, 0.0719], ["N", 0.6667, 0.8333, 0.0719], ["N", 0.5, 0.0, 0.0719], ["N", 0.6667, 0.3333, 0.0719], ["N", 0.8333, 0.6667, 0.0719], ["N", 0.8333, 0.1667, 0.0719], ["Ga", 0.0, 0.5, 0.1154], ["Ga", 0.1667, 0.8333, 0.1154], ["Ga", 0.0, 0.0, 0.1154], ["Ga", 0.1667, 0.3333, 0.1154], ["Ga", 0.3333, 0.6667, 0.1154], ["Ga", 0.3333, 0.1667, 0.1154], ["Ga", 0.5, 0.5, 0.1154], ["Ga", 0.6667, 0.8333, 0.1154], ["Ga", 0.5, 0.0, 0.1154], ["Ga", 0.6667, 0.3333, 0.1154], ["Ga", 0.8333, 0.6667, 0.1154], ["Ga", 0.8333, 0.1667, 0.1154], ["N", 0.1667, 0.6667, 0.1297], ["N", 0.3333, 1.0, 0.1297], ["N", 0.1667, 0.1667, 0.1297], ["N", 0.3333, 0.5, 0.1297], ["N", 0.5, 0.8333, 0.1297], ["N", 0.5, 0.3333, 0.1297], ["N", 0.6667, 0.6667, 0.1297], ["N", 0.8333, 1.0, 0.1297], ["N", 0.6667, 0.1667, 0.1297], ["N", 0.8333, 0.5, 0.1297], ["N", 0.0, 0.8333, 0.1297], ["N", 1.0, 0.3333, 0.1297], ["Ga", 0.1667, 0.6667, 0.1731], ["Ga", 0.3333, 1.0, 0.1731], ["Ga", 0.1667, 0.1667, 0.1731], ["Ga", 0.3333, 0.5, 0.1731], ["Ga", 0.5, 0.8333, 0.1731], ["Ga", 0.5, 0.3333, 0.1731], ["Ga", 0.6667, 0.6667, 0.1731], ["Ga", 0.8333, 1.0, 0.1731], ["Ga", 0.6667, 0.1667, 0.1731], ["Ga", 0.8333, 0.5, 0.1731], ["Ga", 0.0, 0.8333, 0.1731], ["Ga", 1.0, 0.3333, 0.1731], ["N", 0.0, 0.5, 0.1874], ["N", 0.1667, 0.8333, 0.1874], ["N", 0.0, 0.0, 0.1874], ["N", 0.1667, 0.3333, 0.1874], ["N", 0.3333, 0.6667, 0.1874], ["N", 0.3333, 0.1667, 0.1874], ["N", 0.5, 0.5, 0.1874], ["N", 0.6667, 0.8333, 0.1874], ["N", 0.5, 0.0, 0.1874], ["N", 0.6667, 0.3333, 0.1874], ["N", 0.8333, 0.6667, 0.1874], ["N", 0.8333, 0.1667, 0.1874], ["Ga", 0.0, 0.5, 0.2309], ["Ga", 0.1667, 0.8333, 0.2309], ["Ga", 0.0, 0.0, 0.2309], ["Ga", 0.1667, 0.3333, 0.2309], ["Ga", 0.3333, 0.6667, 0.2309], ["Ga", 0.3333, 0.1667, 0.2309], ["Ga", 0.5, 0.5, 0.2309], ["Ga", 0.6667, 0.8333, 0.2309], ["Ga", 0.5, 0.0, 0.2309], ["Ga", 0.6667, 0.3333, 0.2309], ["Ga", 0.8333, 0.6667, 0.2309], ["Ga", 0.8333, 0.1667, 0.2309], ["N", 0.1667, 0.6667, 0.2451], ["N", 0.3333, 1.0, 0.2451], ["N", 0.1667, 0.1667, 0.2451], ["N", 0.3333, 0.5, 0.2451], ["N", 0.5, 0.8333, 0.2451], ["N", 0.5, 0.3333, 0.2451], ["N", 0.6667, 0.6667, 0.2451], ["N", 0.8333, 1.0, 0.2451], ["N", 0.6667, 0.1667, 0.2451], ["N", 0.8333, 0.5, 0.2451], ["N", 0.0, 0.8333, 0.2451], ["N", 1.0, 0.3333, 0.2451], ["H", 0.3333, 1.0, 0.2678], ["H", 0.1667, 0.1667, 0.2678], ["H", 0.3333, 0.5, 0.2678], ["H", 0.5, 0.8333, 0.2678], ["H", 0.6667, 0.6667, 0.2678], ["H", 0.6667, 0.1667, 0.2678], ["H", 0.8333, 0.5, 0.2678], ["H", 0.0, 0.8333, 0.2678], ["H", 1.0, 0.3333, 0.2678], ["O", 0.4296, 0.5614, 0.7349], ["O", 0.3447, 0.174, 0.9574], ["Hf", 0.6, 0.5628, 0.7503], ["O", 0.1353, 0.8126, 0.9583], ["O", 0.6722, 0.171, 0.8486], ["Hf", 0.8874, 0.1853, 0.8446], ["O", 0.8527, 0.8536, 0.9057], ["Hf", 0.5436, 0.9955, 0.876], ["O", 0.6826, 1.0, 0.7171], ["O", 0.5842, 0.5118, 0.7962], ["O", 0.204, 0.2739, 0.7272], ["O", 0.8397, 0.2336, 0.8053], ["O", 0.8288, 0.4729, 0.7825], ["O", 0.254, 0.0342, 0.7309], ["Hf", 0.8763, 0.3304, 0.7633], ["O", 0.0004, 0.5022, 0.9594], ["O", 0.5013, 0.9999, 0.6667], ["O", 0.5022, 0.1495, 0.713], ["O", 0.6969, 0.8391, 0.6624], ["O", 0.526, 0.9108, 0.8312], ["Hf", 0.263, 0.0387, 0.8747], ["O", 0.566, 0.879, 0.905], ["Hf", 0.5134, 0.1588, 0.9368], ["O", 0.5138, 0.2159, 0.8022], ["O", 0.6732, 0.1568, 0.908], ["O", 0.8822, 0.7358, 0.8291], ["Hf", 0.9984, 0.8438, 0.9314], ["O", 0.3413, 0.2097, 0.85], ["Hf", 0.105, 0.3573, 0.8939], ["Hf", 0.5863, 0.7768, 0.8075], ["O", 0.3075, 0.6867, 0.9605], ["Hf", 0.8409, 0.8765, 0.8625], ["O", 0.8187, 0.1543, 0.9596], ["O", 0.6582, 0.7531, 0.8449], ["O", 0.8107, 0.1621, 0.6629], ["Hf", 0.3173, 0.8201, 0.8136], ["O", 0.9867, 0.5046, 0.6645], ["La", 0.5023, 0.7539, 0.6938], ["O", 0.2761, 0.3258, 0.901], ["O", 0.6846, 0.967, 0.7864], ["O", 0.9473, 0.0361, 0.8317], ["Hf", 0.7444, 0.3565, 0.8799], ["Hf", 0.4602, 0.4072, 0.8756], ["O", 0.673, 0.3264, 0.6667], ["O", 0.6809, 0.8625, 0.9559], ["O", 0.4095, 0.0353, 0.9007], ["Hf", 0.8502, 0.8363, 0.6846], ["O", 0.8273, 0.3305, 0.7163], ["Hf", 0.1385, 0.6478, 0.9361], ["Hf", 0.327, 0.9804, 0.6909], ["O", 0.3219, 0.8125, 0.7116], ["O", 0.2717, 0.3745, 0.7887], ["Hf", 0.121, 0.0868, 0.7474], ["La", 0.011, 0.2303, 0.692], ["Hf", 0.7877, 0.9513, 0.7486], ["La", 0.416, 0.3424, 0.6919], ["O", 0.5791, 0.5693, 0.9016], ["La", 0.4738, 0.6728, 0.9312], ["O", 0.5313, 0.5277, 0.9602], ["Hf", 0.0552, 0.9472, 0.8103], ["Hf", 0.1496, 0.6477, 0.6919], ["Hf", 0.0518, 0.7059, 0.854], ["O", 0.9137, 0.3202, 0.8793], ["Hf", 0.1765, 0.1859, 0.9384], ["O", 0.9886, 0.6442, 0.7134], ["O", 0.3287, 0.1342, 0.6646], ["O", 0.8362, 0.6645, 0.6648], ["O", 0.837, 0.6792, 0.9566], ["O", 0.958, 0.9426, 0.7732], ["O", 0.2016, 0.3218, 0.6641], ["O", 0.18, 0.6316, 0.8384], ["O", 0.503, 0.0127, 0.961], ["O", 0.6656, 0.4928, 0.7174], ["Hf", 0.2289, 0.4431, 0.7492], ["O", 0.9342, 0.1787, 0.7505], ["O", 0.1556, 0.0243, 0.9109], ["O", 0.8884, 0.5141, 0.8487], ["O", 0.3767, 0.6741, 0.7992], ["O", 0.0955, 0.4547, 0.7803], ["O", 0.6486, 0.3413, 0.9596], ["O", 0.4168, 0.9675, 0.7824], ["O", 0.3199, 0.9097, 0.8537], ["O", 0.2239, 0.1088, 0.7895], ["O", 0.5039, 0.5346, 0.6653], ["O", 0.0769, 0.7408, 0.8997], ["O", 0.711, 0.7662, 0.7196], ["O", 0.3031, 0.6529, 0.6635], ["Hf", 0.4068, 0.3194, 0.8074], ["Hf", 0.6193, 0.1029, 0.804], ["O", 0.4541, 0.327, 0.7563], ["O", 0.9597, 0.9933, 0.718], ["O", 0.6837, 0.7499, 0.773], ["O", 0.0228, 0.0034, 0.9597], ["O", 0.3857, 0.4668, 0.8397], ["Hf", 0.6729, 0.1535, 0.6934], ["Hf", 0.762, 0.5324, 0.8165], ["Hf", 0.6757, 0.5091, 0.9342], ["O", 0.1743, 0.8273, 0.6654], ["O", 0.8229, 0.5079, 0.9082], ["O", 0.5526, 0.3211, 0.9039], ["O", 0.9868, 0.0061, 0.6624], ["O", 0.1315, 0.8122, 0.8098], ["O", 0.1382, 0.484, 0.7163], ["Hf", 0.221, 0.4828, 0.819], ["O", 0.9984, 0.1719, 0.915], ["O", 0.7785, 0.0212, 0.8727], ["O", 0.1017, 0.3252, 0.8482], ["O", 0.6222, 0.4147, 0.8495], ["Hf", 0.7718, 0.0327, 0.9264], ["Hf", 0.823, 0.4993, 0.6928], ["Hf", 0.4531, 0.1448, 0.7568], ["O", 0.2053, 0.5543, 0.9063], ["O", 0.0695, 0.9142, 0.8571], ["O", 0.6612, 0.1895, 0.7619], ["O", 0.1927, 0.3453, 0.9603]]}, "structure_after_r2scan": {"lattice_angstrom": [[9.567, 5.524, 0.0], [-9.567, 5.524, 0.0], [0.0, 0.0, 44.999]], "sites_fractional": [["Ga", 0.9982, 0.4966, 0.6235], ["Ga", 0.1648, 0.8297, 0.6238], ["Ga", 0.0008, 0.0018, 0.6221], ["Ga", 0.1752, 0.3326, 0.6242], ["Ga", 0.3276, 0.661, 0.6232], ["Ga", 0.3306, 0.16, 0.6237], ["Ga", 0.5013, 0.5066, 0.6249], ["Ga", 0.6718, 0.8341, 0.6217], ["Ga", 0.4998, 0.997, 0.6241], ["Ga", 0.6647, 0.3297, 0.6251], ["Ga", 0.833, 0.6628, 0.6228], ["Ga", 0.8307, 0.1647, 0.6222], ["N", 0.163, 0.6639, 0.6089], ["N", 0.3333, 0.995, 0.6094], ["N", 0.169, 0.1644, 0.6085], ["N", 0.3346, 0.5002, 0.6087], ["N", 0.5, 0.8304, 0.6103], ["N", 0.4986, 0.3335, 0.6113], ["N", 0.6691, 0.666, 0.6086], ["N", 0.834, 0.0016, 0.6078], ["N", 0.6631, 0.1645, 0.6092], ["N", 0.8305, 0.4953, 0.6095], ["N", 0.9997, 0.8316, 0.6095], ["N", 0.0034, 0.3315, 0.6104], ["Ga", 0.1661, 0.6665, 0.5658], ["Ga", 0.3333, 0.9993, 0.5661], ["Ga", 0.1673, 0.1668, 0.5657], ["Ga", 0.3336, 0.4999, 0.5659], ["Ga", 0.4997, 0.8331, 0.5663], ["Ga", 0.5, 0.3338, 0.567], ["Ga", 0.6667, 0.666, 0.5656], ["Ga", 0.8336, 0.0004, 0.5651], ["Ga", 0.6658, 0.1666, 0.5659], ["Ga", 0.8327, 0.4991, 0.566], ["Ga", 0.0002, 0.8331, 0.566], ["Ga", 0.0013, 0.3334, 0.5664], ["N", 0.0, 0.5, 0.5516], ["N", 0.1667, 0.8333, 0.5516], ["N", 0.0, 0.0, 0.5516], ["N", 0.1667, 0.3333, 0.5516], ["N", 0.3333, 0.6667, 0.5516], ["N", 0.3333, 0.1667, 0.5516], ["N", 0.5, 0.5, 0.5516], ["N", 0.6667, 0.8333, 0.5516], ["N", 0.5, 0.0, 0.5516], ["N", 0.6667, 0.3333, 0.5516], ["N", 0.8333, 0.6667, 0.5516], ["N", 0.8333, 0.1667, 0.5516], ["Ga", 0.0, 0.5, 0.5081], ["Ga", 0.1667, 0.8333, 0.5081], ["Ga", 0.0, 0.0, 0.5081], ["Ga", 0.1667, 0.3333, 0.5081], ["Ga", 0.3333, 0.6667, 0.5081], ["Ga", 0.3333, 0.1667, 0.5081], ["Ga", 0.5, 0.5, 0.5081], ["Ga", 0.6667, 0.8333, 0.5081], ["Ga", 0.5, 0.0, 0.5081], ["Ga", 0.6667, 0.3333, 0.5081], ["Ga", 0.8333, 0.6667, 0.5081], ["Ga", 0.8333, 0.1667, 0.5081], ["N", 0.1667, 0.6667, 0.4939], ["N", 0.3333, 1.0, 0.4939], ["N", 0.1667, 0.1667, 0.4939], ["N", 0.3333, 0.5, 0.4939], ["N", 0.5, 0.8333, 0.4939], ["N", 0.5, 0.3333, 0.4939], ["N", 0.6667, 0.6667, 0.4939], ["N", 0.8333, 1.0, 0.4939], ["N", 0.6667, 0.1667, 0.4939], ["N", 0.8333, 0.5, 0.4939], ["N", 0.0, 0.8333, 0.4939], ["N", 1.0, 0.3333, 0.4939], ["Ga", 0.1667, 0.6667, 0.4504], ["Ga", 0.3333, 1.0, 0.4504], ["Ga", 0.1667, 0.1667, 0.4504], ["Ga", 0.3333, 0.5, 0.4504], ["Ga", 0.5, 0.8333, 0.4504], ["Ga", 0.5, 0.3333, 0.4504], ["Ga", 0.6667, 0.6667, 0.4504], ["Ga", 0.8333, 1.0, 0.4504], ["Ga", 0.6667, 0.1667, 0.4504], ["Ga", 0.8333, 0.5, 0.4504], ["Ga", 0.0, 0.8333, 0.4504], ["Ga", 1.0, 0.3333, 0.4504], ["N", 0.0, 0.5, 0.4361], ["N", 0.1667, 0.8333, 0.4361], ["N", 0.0, 0.0, 0.4361], ["N", 0.1667, 0.3333, 0.4361], ["N", 0.3333, 0.6667, 0.4361], ["N", 0.3333, 0.1667, 0.4361], ["N", 0.5, 0.5, 0.4361], ["N", 0.6667, 0.8333, 0.4361], ["N", 0.5, 0.0, 0.4361], ["N", 0.6667, 0.3333, 0.4361], ["N", 0.8333, 0.6667, 0.4361], ["N", 0.8333, 0.1667, 0.4361], ["Ga", 0.0, 0.5, 0.3926], ["Ga", 0.1667, 0.8333, 0.3926], ["Ga", 0.0, 0.0, 0.3926], ["Ga", 0.1667, 0.3333, 0.3926], ["Ga", 0.3333, 0.6667, 0.3926], ["Ga", 0.3333, 0.1667, 0.3926], ["Ga", 0.5, 0.5, 0.3926], ["Ga", 0.6667, 0.8333, 0.3926], ["Ga", 0.5, 0.0, 0.3926], ["Ga", 0.6667, 0.3333, 0.3926], ["Ga", 0.8333, 0.6667, 0.3926], ["Ga", 0.8333, 0.1667, 0.3926], ["N", 0.1667, 0.6667, 0.3784], ["N", 0.3333, 1.0, 0.3784], ["N", 0.1667, 0.1667, 0.3784], ["N", 0.3333, 0.5, 0.3784], ["N", 0.5, 0.8333, 0.3784], ["N", 0.5, 0.3333, 0.3784], ["N", 0.6667, 0.6667, 0.3784], ["N", 0.8333, 1.0, 0.3784], ["N", 0.6667, 0.1667, 0.3784], ["N", 0.8333, 0.5, 0.3784], ["N", 0.0, 0.8333, 0.3784], ["N", 1.0, 0.3333, 0.3784], ["H", 0.3333, 1.0, 0.3558], ["H", 0.1667, 0.1667, 0.3558], ["H", 0.3333, 0.5, 0.3558], ["H", 0.5, 0.8333, 0.3558], ["H", 0.6667, 0.6667, 0.3558], ["H", 0.6667, 0.1667, 0.3558], ["H", 0.8333, 0.5, 0.3558], ["H", 0.0, 0.8333, 0.3558], ["H", 1.0, 0.3333, 0.3558], ["Ga", 0.9977, 0.4986, 0.0001], ["Ga", 0.1646, 0.8332, 0.9998], ["Ga", 0.0013, 0.0021, 0.0012], ["Ga", 0.1685, 0.3388, 0.0005], ["Ga", 0.3298, 0.671, 0.0014], ["Ga", 0.3363, 0.1686, 0.9998], ["Ga", 0.5021, 0.5036, 0.0006], ["Ga", 0.6713, 0.8396, 0.9975], ["Ga", 0.5013, 0.9998, 0.0012], ["Ga", 0.6663, 0.3346, 0.0011], ["Ga", 0.8335, 0.67, 0.999], ["Ga", 0.8331, 0.1673, 0.999], ["N", 0.1627, 0.6675, 0.0151], ["N", 0.3314, 0.9996, 0.0139], ["N", 0.1696, 0.1694, 0.0141], ["N", 0.3357, 0.5057, 0.0142], ["N", 0.5026, 0.8337, 0.014], ["N", 0.4995, 0.3352, 0.0146], ["N", 0.6698, 0.6727, 0.0137], ["N", 0.8351, 0.0019, 0.0141], ["N", 0.6682, 0.1695, 0.0146], ["N", 0.8325, 0.5029, 0.0137], ["N", 0.9992, 0.834, 0.0142], ["N", 0.9993, 0.3335, 0.0141], ["Ga", 0.166, 0.6668, 0.058], ["Ga", 0.3327, 0.9998, 0.0575], ["Ga", 0.1674, 0.1671, 0.0575], ["Ga", 0.3339, 0.5008, 0.0576], ["Ga", 0.5011, 0.8333, 0.0574], ["Ga", 0.4997, 0.3335, 0.0578], ["Ga", 0.6677, 0.6684, 0.0571], ["Ga", 0.833, 0.9999, 0.0574], ["Ga", 0.6674, 0.1672, 0.0577], ["Ga", 0.8334, 0.5009, 0.0574], ["Ga", 0.9997, 0.8329, 0.0576], ["Ga", 0.9996, 0.333, 0.0574], ["N", 0.0, 0.5, 0.0719], ["N", 0.1667, 0.8333, 0.0719], ["N", 0.0, 0.0, 0.0719], ["N", 0.1667, 0.3333, 0.0719], ["N", 0.3333, 0.6667, 0.0719], ["N", 0.3333, 0.1667, 0.0719], ["N", 0.5, 0.5, 0.0719], ["N", 0.6667, 0.8333, 0.0719], ["N", 0.5, 0.0, 0.0719], ["N", 0.6667, 0.3333, 0.0719], ["N", 0.8333, 0.6667, 0.0719], ["N", 0.8333, 0.1667, 0.0719], ["Ga", 0.0, 0.5, 0.1154], ["Ga", 0.1667, 0.8333, 0.1154], ["Ga", 0.0, 0.0, 0.1154], ["Ga", 0.1667, 0.3333, 0.1154], ["Ga", 0.3333, 0.6667, 0.1154], ["Ga", 0.3333, 0.1667, 0.1154], ["Ga", 0.5, 0.5, 0.1154], ["Ga", 0.6667, 0.8333, 0.1154], ["Ga", 0.5, 0.0, 0.1154], ["Ga", 0.6667, 0.3333, 0.1154], ["Ga", 0.8333, 0.6667, 0.1154], ["Ga", 0.8333, 0.1667, 0.1154], ["N", 0.1667, 0.6667, 0.1297], ["N", 0.3333, 1.0, 0.1297], ["N", 0.1667, 0.1667, 0.1297], ["N", 0.3333, 0.5, 0.1297], ["N", 0.5, 0.8333, 0.1297], ["N", 0.5, 0.3333, 0.1297], ["N", 0.6667, 0.6667, 0.1297], ["N", 0.8333, 1.0, 0.1297], ["N", 0.6667, 0.1667, 0.1297], ["N", 0.8333, 0.5, 0.1297], ["N", 0.0, 0.8333, 0.1297], ["N", 1.0, 0.3333, 0.1297], ["Ga", 0.1667, 0.6667, 0.1731], ["Ga", 0.3333, 1.0, 0.1731], ["Ga", 0.1667, 0.1667, 0.1731], ["Ga", 0.3333, 0.5, 0.1731], ["Ga", 0.5, 0.8333, 0.1731], ["Ga", 0.5, 0.3333, 0.1731], ["Ga", 0.6667, 0.6667, 0.1731], ["Ga", 0.8333, 1.0, 0.1731], ["Ga", 0.6667, 0.1667, 0.1731], ["Ga", 0.8333, 0.5, 0.1731], ["Ga", 0.0, 0.8333, 0.1731], ["Ga", 1.0, 0.3333, 0.1731], ["N", 0.0, 0.5, 0.1874], ["N", 0.1667, 0.8333, 0.1874], ["N", 0.0, 0.0, 0.1874], ["N", 0.1667, 0.3333, 0.1874], ["N", 0.3333, 0.6667, 0.1874], ["N", 0.3333, 0.1667, 0.1874], ["N", 0.5, 0.5, 0.1874], ["N", 0.6667, 0.8333, 0.1874], ["N", 0.5, 0.0, 0.1874], ["N", 0.6667, 0.3333, 0.1874], ["N", 0.8333, 0.6667, 0.1874], ["N", 0.8333, 0.1667, 0.1874], ["Ga", 0.0, 0.5, 0.2309], ["Ga", 0.1667, 0.8333, 0.2309], ["Ga", 0.0, 0.0, 0.2309], ["Ga", 0.1667, 0.3333, 0.2309], ["Ga", 0.3333, 0.6667, 0.2309], ["Ga", 0.3333, 0.1667, 0.2309], ["Ga", 0.5, 0.5, 0.2309], ["Ga", 0.6667, 0.8333, 0.2309], ["Ga", 0.5, 0.0, 0.2309], ["Ga", 0.6667, 0.3333, 0.2309], ["Ga", 0.8333, 0.6667, 0.2309], ["Ga", 0.8333, 0.1667, 0.2309], ["N", 0.1667, 0.6667, 0.2451], ["N", 0.3333, 1.0, 0.2451], ["N", 0.1667, 0.1667, 0.2451], ["N", 0.3333, 0.5, 0.2451], ["N", 0.5, 0.8333, 0.2451], ["N", 0.5, 0.3333, 0.2451], ["N", 0.6667, 0.6667, 0.2451], ["N", 0.8333, 1.0, 0.2451], ["N", 0.6667, 0.1667, 0.2451], ["N", 0.8333, 0.5, 0.2451], ["N", 0.0, 0.8333, 0.2451], ["N", 1.0, 0.3333, 0.2451], ["H", 0.3333, 1.0, 0.2678], ["H", 0.1667, 0.1667, 0.2678], ["H", 0.3333, 0.5, 0.2678], ["H", 0.5, 0.8333, 0.2678], ["H", 0.6667, 0.6667, 0.2678], ["H", 0.6667, 0.1667, 0.2678], ["H", 0.8333, 0.5, 0.2678], ["H", 0.0, 0.8333, 0.2678], ["H", 1.0, 0.3333, 0.2678], ["O", 0.4326, 0.5588, 0.7352], ["O", 0.3451, 0.1714, 0.9574], ["Hf", 0.6016, 0.5583, 0.7508], ["O", 0.1346, 0.8104, 0.9584], ["O", 0.6702, 0.1661, 0.8488], ["Hf", 0.8859, 0.1806, 0.8447], ["O", 0.8527, 0.8607, 0.9067], ["Hf", 0.5441, 0.9902, 0.8762], ["O", 0.6848, 0.998, 0.717], ["O", 0.5829, 0.5061, 0.7967], ["O", 0.2048, 0.2727, 0.7279], ["O", 0.837, 0.2262, 0.8053], ["O", 0.8272, 0.4666, 0.7828], ["O", 0.2535, 0.0333, 0.7304], ["Hf", 0.875, 0.3243, 0.7636], ["O", 0.0002, 0.5006, 0.9594], ["O", 0.502, 0.9978, 0.6667], ["O", 0.5028, 0.1463, 0.7131], ["O", 0.6962, 0.8361, 0.6626], ["O", 0.5228, 0.9054, 0.8313], ["Hf", 0.2617, 0.0316, 0.8747], ["O", 0.5637, 0.8719, 0.9051], ["Hf", 0.5134, 0.1539, 0.9367], ["O", 0.5125, 0.2113, 0.8024], ["O", 0.6719, 0.151, 0.908], ["O", 0.8794, 0.7313, 0.8291], ["Hf", 0.9986, 0.8419, 0.9314], ["O", 0.3412, 0.204, 0.8506], ["Hf", 0.1025, 0.3533, 0.8939], ["Hf", 0.5844, 0.7717, 0.8074], ["O", 0.3066, 0.6831, 0.9606], ["Hf", 0.8391, 0.8729, 0.8628], ["O", 0.8206, 0.1458, 0.9592], ["O", 0.6573, 0.7509, 0.8449], ["O", 0.8121, 0.1624, 0.6629], ["Hf", 0.3149, 0.8139, 0.8137], ["O", 0.9884, 0.5034, 0.6645], ["La", 0.5027, 0.7518, 0.6944], ["O", 0.2768, 0.3252, 0.9012], ["O", 0.6785, 0.9594, 0.7858], ["O", 0.944, 0.0306, 0.832], ["Hf", 0.7428, 0.3513, 0.8799], ["Hf", 0.4598, 0.4029, 0.8757], ["O", 0.6732, 0.3254, 0.6667], ["O", 0.6772, 0.854, 0.9561], ["O", 0.4094, 0.0306, 0.9007], ["Hf", 0.8503, 0.8343, 0.6848], ["O", 0.8279, 0.3266, 0.7164], ["Hf", 0.1385, 0.6457, 0.9363], ["Hf", 0.3274, 0.9792, 0.6909], ["O", 0.3219, 0.8115, 0.7117], ["O", 0.2704, 0.3685, 0.7887], ["Hf", 0.1205, 0.0845, 0.7477], ["La", 0.0111, 0.2287, 0.6924], ["Hf", 0.7873, 0.9461, 0.7489], ["La", 0.4166, 0.3407, 0.6924], ["O", 0.5802, 0.5661, 0.9015], ["La", 0.4701, 0.6648, 0.9308], ["O", 0.5295, 0.522, 0.9602], ["Hf", 0.0523, 0.9419, 0.8104], ["Hf", 0.1506, 0.6458, 0.6921], ["Hf", 0.0514, 0.7019, 0.854], ["O", 0.9118, 0.3158, 0.8793], ["Hf", 0.1776, 0.1838, 0.9381], ["O", 0.9894, 0.6421, 0.7135], ["O", 0.3313, 0.1341, 0.6645], ["O", 0.8361, 0.6627, 0.6649], ["O", 0.8359, 0.6759, 0.9564], ["O", 0.9561, 0.9388, 0.7734], ["O", 0.2004, 0.3199, 0.6642], ["O", 0.1781, 0.6251, 0.8384], ["O", 0.5016, 0.009, 0.9613], ["O", 0.6683, 0.4917, 0.7175], ["Hf", 0.2318, 0.4426, 0.7494], ["O", 0.9342, 0.1735, 0.7506], ["O", 0.1569, 0.0209, 0.9111], ["O", 0.8875, 0.51, 0.8489], ["O", 0.3747, 0.6678, 0.7989], ["O", 0.094, 0.4482, 0.7806], ["O", 0.6487, 0.3366, 0.9596], ["O", 0.413, 0.9633, 0.7828], ["O", 0.3141, 0.8998, 0.854], ["O", 0.222, 0.1037, 0.7898], ["O", 0.5035, 0.5314, 0.6654], ["O", 0.0744, 0.7384, 0.8999], ["O", 0.7122, 0.7644, 0.7201], ["O", 0.3053, 0.653, 0.6635], ["Hf", 0.4048, 0.3137, 0.8078], ["Hf", 0.6164, 0.0978, 0.8042], ["O", 0.4556, 0.3239, 0.7562], ["O", 0.9619, 0.9903, 0.7181], ["O", 0.685, 0.7447, 0.7737], ["O", 0.0235, 0.0016, 0.9597], ["O", 0.3845, 0.4613, 0.8398], ["Hf", 0.6727, 0.1499, 0.6935], ["Hf", 0.7612, 0.5277, 0.8168], ["Hf", 0.6743, 0.5038, 0.9341], ["O", 0.1748, 0.8264, 0.6654], ["O", 0.821, 0.5037, 0.908], ["O", 0.5511, 0.3165, 0.9042], ["O", 0.9858, 0.0029, 0.6624], ["O", 0.1293, 0.8072, 0.8103], ["O", 0.141, 0.4837, 0.7166], ["Hf", 0.2187, 0.4768, 0.819], ["O", 0.9993, 0.1674, 0.9143], ["O", 0.7748, 0.0167, 0.8728], ["O", 0.0996, 0.32, 0.8482], ["O", 0.6212, 0.4097, 0.8497], ["Hf", 0.7724, 0.0221, 0.9262], ["Hf", 0.8239, 0.4962, 0.693], ["Hf", 0.4524, 0.1409, 0.7569], ["O", 0.2037, 0.5507, 0.9065], ["O", 0.0666, 0.9098, 0.8575], ["O", 0.6595, 0.1843, 0.7621], ["O", 0.1884, 0.339, 0.9605]]}, "definitions": "The barrier for holes is the channel's valence edge less the insulator's, and that for electrons is the insulator's conduction edge less the channel's. By our own rule, the glass's valence edge passes over one filled level for every 20 anions, which in oxides usually puts it 0.2 to 0.7 eV under the highest, and with nitrogen can put it further. Its conduction edge passes over up to as many empty levels that are spread over fewer than ten atoms.", "run_times": ["r²SCAN and HSE06 on the channel's crystal (4 atoms): 11 s on 16 vCPUs (Intel Xeon).", "melt, quench and vibrations of the glass with PET-MAD, 6 runs (106 atoms): 1,339 to 1,938 s each on 4 vCPUs (AMD EPYC).", "r²SCAN relaxation of the glass in the DFT code, 6 runs (106 atoms): 173 to 441 s each on 16 vCPUs (AMD EPYC, Intel Xeon).", "levels of the glass in the DFT code, once with HSE06 and twice with dielectric-dependent PBE0, 6 runs (106 atoms): 516 to 2,639 s each on 16 vCPUs (AMD EPYC, Intel Xeon).", "melt and quench of the insulator on the channel with PET-MAD, 10 runs (283 atoms): 720 to 1,614 s each on 16 vCPUs (AMD EPYC, Intel Xeon).", "r²SCAN relaxation of the stack in the DFT code, 10 runs (373 atoms): 406 to 977 s each on 16 vCPUs (AMD EPYC, Intel Xeon)."]}